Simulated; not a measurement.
{"material": "amorphous Si₅₃Y₃₇Sc₁₀ oxynitride with 15% N", "family": "silicate, aluminate and oxynitride glasses", "design": {"Al": 0, "Mg": 0, "Sr": 0, "La": 0, "Y": 37, "Sc": 10, "Ta": 0, "Ti": 0, "nitrogen": 15}, "nominal_atomic_percent": {"Si": 20.06, "Y": 14.01, "Sc": 3.79, "O": 52.83, "N": 9.32}, "method": "A learned potential (a NEP fitted to r²SCAN) cooled 16 melts of about 399 atoms from 3869 K at 7 K/ps in LAMMPS. Anions were kept from pairing in the melts, and any percentage of N in the name is of the anions. The densities and neighbours are the potential's, at 300 K, over the 16 that stayed amorphous. The mean coordination counts the anions around a cation, which lie within 2.75 Å of Sc, 2.1 Å of Si and 3 Å of Y, or 0.1 Å more for nitrogen. The neighbours are counted in the same way. The rest are means over small cells, which the potential quenched faster. r²SCAN in the DFT code relaxed the atoms without spin, in a cell whose volume the potential had set, and HSE06 was run on the result. A gap lies between a cell's highest filled and lowest empty levels at Γ, so tail and defect states count. The formation energy is from the elements' crystals and O₂ and N₂ molecules, with no correction. The quench is many orders of magnitude faster than any real melt's, and the glass has no hydrogen or pores, so a deposited film may be denser or lighter. This composition may crystallise, unmix or lose nitrogen when it is really melted.", "check_against_measurements": {"summary": "This method's density was compared with 56 measurements on bulk silicate, aluminate and oxynitride glasses, of which 23 were new after the potential's last refit. It was 4% low on average and 11% low at worst, in the only glass with Ta, and a change between two glasses was off by 3.7% (root mean square). Only one glass had Ti, and every one with nitrogen also had Mg, Sr, Sc, Y or La. The number density is the same quantity over the known mean mass, so it has the same errors. No deposited film was compared, and nor was any gap, formation energy or coordination number.", "properties": {"density": {"bar": "met", "least_change_taken_as_resolved": "8%"}, "number density": {"bar": "met", "least_change_taken_as_resolved": "8%"}}}, "density_g_per_cm3": {"mean": 3.727, "standard_error": 0.009}, "atoms_per_nm3": {"mean": 75.955, "standard_error": 0.174}, "mean_coordination": {"mean": 5.156, "standard_error": 0.01}, "formation_energy_ev_per_atom": {"mean": -3.026, "standard_error": 0.016}, "r2scan_gap_ev": {"mean": 3.858, "standard_error": 0.099}, "hse06_gap_ev": {"mean": 4.834, "standard_error": 0.089}, "each_glass_density_g_per_cm3": [3.704, 3.729, 3.678, 3.768, 3.718, 3.737, 3.75, 3.789, 3.729, 3.685, 3.712, 3.677, 3.681, 3.769, 3.736, 3.767], "neighbours": {"Sc": {"O": {"number": 5.021, "distance_angstrom": 2.151}, "N": {"number": 0.669, "distance_angstrom": 2.294}}, "Si": {"O": {"number": 3.009, "distance_angstrom": 1.645}, "N": {"number": 0.993, "distance_angstrom": 1.714}}, "Y": {"O": {"number": 5.854, "distance_angstrom": 2.374}, "N": {"number": 0.81, "distance_angstrom": 2.518}}}, "small_cells": {"asked": 6, "relaxed": 6, "with_hse06": 6, "whose_relaxation_ended_early": 0, "with_crystalline_order": 0}, "run_times": ["a learned potential's quench at 7 K/ps in LAMMPS, 4 melts to a run, 4 runs (399 atoms): 4,405 to 4,557 s each on 4 vCPUs (AMD EPYC).", "a learned potential's quench of 6 small cells in LAMMPS (82 atoms): 263 s on 4 vCPUs (AMD EPYC).", "r²SCAN relaxation, 6 runs (79 to 82 atoms): 27 to 159 s each on 16 vCPUs (AMD EPYC).", "r²SCAN single point, 6 runs (79 to 82 atoms): 6 to 16 s each on 16 vCPUs (AMD EPYC, Intel Xeon).", "HSE06 single point, 6 runs (79 to 82 atoms): 13 to 26 s each on 16 vCPUs (AMD EPYC)."]}